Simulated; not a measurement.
{"formula": "Ba2AcRhO6", "space_group": "C2/m", "property": "electric field gradients and quadrupole couplings", "method": {"name": "r²SCAN", "program": "dft", "known_error": "In our tests on 74 crystals, none a known magnet or with a U, 83 quadrupole couplings lay typically 10% from the measured ones, but small ones can be far off, and in four salts with nearly degenerate d orbitals Fe's Mössbauer splittings were mostly 1.6 to 3 times too large."}, "notes": ["The gradients are for atoms at rest. Vzz is the tensor's principal value of largest size. A coupling is the size of eQVzz/h, for the isotope's tabulated quadrupole moment Q (Stone, IAEA, INDC(NDS)-0833, 2021). A site's number counts its element's sites in the structure's order.", "We haven't compared a gradient at Ac with measurement, so the known error doesn't cover it.", "The gradients are those of the magnetic state, whose order, uneven filling of the orbitals or slight distortion can give a site a gradient or an asymmetry that the structure's symmetry forbids. Where it makes a site's atoms differ, the largest is given. An NQR line leaves out the hyperfine field of that order, which would split it.", "The values leave out spin–orbit coupling.", "The remaining notes are on the crystal's structure and ground state.", "Without a U, r²SCAN can turn an insulating oxide or halide with moments into a metal.", "The magnetic orders were compared without spin–orbit coupling, which is strong on Rh, and can change which is lowest.", "r²SCAN can give a metal moments that are too large, or that the real one lacks, and can choose the wrong order."], "caution": "Some of these results are doubtful; see the notes after them.", "values": {"sites": {"Ba": {"Vzz_1e21_V_per_m2": -3.09, "asymmetry": 0.49, "isotope": "137Ba", "quadrupole_coupling_size_MHz": 17.6, "highest_NQR_line_MHz": 9.17}, "Rh": {"Vzz_1e21_V_per_m2": 11.2, "asymmetry": 0.23}, "Ac": {"Vzz_1e21_V_per_m2": -13.4, "asymmetry": 0.24}, "O1": {"Vzz_1e21_V_per_m2": 5.96, "asymmetry": 0.2, "Vzz_axis": "towards a neighbouring Rh", "isotope": "17O", "quadrupole_coupling_size_MHz": 3.69, "highest_NQR_line_MHz": 1.1}, "O2": {"Vzz_1e21_V_per_m2": 6.93, "asymmetry": 0.21, "Vzz_axis": "towards a neighbouring Rh", "isotope": "17O", "quadrupole_coupling_size_MHz": 4.29, "highest_NQR_line_MHz": 1.28}}}, "structure": {"cell": {"a": 10.472, "b": 6.072, "c": 6.213, "beta": 124.91}, "sites": [["Ba", "4i", 0.2564, 0, 0.7654], ["Rh", "2a", 0, 0, 0], ["Ac", "2d", 0, 0.5, 0.5], ["O", "4i", 0.2191, 0, 0.2861], ["O", "8j", 0.0378, 0.2301, 0.8167]], "relaxed_in": "r²SCAN", "starting_structure": "a calculated one from the Alexandria database"}, "ground_state": {"method": "r²SCAN", "program": "dft", "energy_above_hull_meV_per_atom": 31, "magnetic_order": "ferromagnetic"}, "notes_on_the_results": {"notes": ["By Löwdin's projections, O1's p orbital along the axis of Vzz holds 1.52 electrons, and the two across it 1.67 each on average; O2's p orbital along the axis of Vzz holds 1.51 electrons, and the two across it 1.69 each on average. These counts move charge from anions to cations, so they compare only between sites with like neighbours, and to about 0.03 electron. In our tests an imbalance of under 0.2 electron followed the gradient poorly.", "At Ba, Rh and Ac, a coarser mesh of k-points may change the gradient by up to a quarter, or by 0.04 × 10²¹ V/m² where it is small."]}, "run_times": {"this_property": ["r²SCAN single point with electric field gradients, 2 runs (10 atoms, spin-polarised): 2.3 min (2,548 k-points) and 2.4 min (1,210 k-points) on 16 vCPUs (Intel Xeon).", "r²SCAN single point (10 atoms, 8×8×8 k-mesh, spin-polarised): 38 s on 16 vCPUs (Intel Xeon).", "Together these used 86 vCPU-minutes."]}}